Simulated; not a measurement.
{"formula": "AuScSnS3", "space_group": "Cmcm", "property": "spin–orbit splittings at the band edges", "method": {"name": "r²SCAN with spin–orbit coupling", "program": "dft", "known_error": "In our tests on 11 semiconductors with no atom heavier than tellurium, r²SCAN's split-off energies were typically 5% under the measured ones (in Carrier and Wei, arXiv:cond-mat/0403409), while its gaps are usually too narrow, and its spin splittings have had only one test against measurement (Sakano et al., arXiv:1205.3005)."}, "notes": ["The bands, and so the gap, were made self-consistent with spin–orbit coupling, with no atom moved.", "The crystal has an inversion, which with time reversal keeps every level twofold, so no band's spins are split.", "Coordinates of k are in the reciprocal axes of the conventional cell."], "structure": {"cell": {"a": 3.824, "b": 14.033, "c": 10.024}, "sites": [["Au", "4c", 0, 0.3418, 0.25], ["Sc", "4a", 0, 0, 0], ["Sn", "4c", 0, 0.6839, 0.25], ["S", "4c", 0, 0.0511, 0.25], ["S", "8f", 0, 0.3751, 0.0217]], "relaxed_in": "r²SCAN", "starting_structure": "a calculated one from the Open Quantum Materials Database"}, "values": {"r²SCAN_gap_without_the_coupling_eV": 0.67, "r²SCAN_gap_with_the_coupling_eV": 0.62, "valence_top_at": "Γ", "conduction_bottom_at": "near k = (0.5, 0.5, 0.46)", "valence_spin_splitting_meV": 0, "valence_spin_splitting_coefficient_α_eV_Å": 0, "conduction_spin_splitting_meV": 0, "conduction_spin_splitting_coefficient_α_eV_Å": 0}, "ground_state": {"method": "r²SCAN", "program": "dft", "energy_above_hull_meV_per_atom": 39, "magnetic_order": "none"}, "notes_on_the_results": {"notes": ["Without the coupling, neither edge is a threefold level that lies clear of the other bands, so no split-off energy is given.", "The remaining notes are on the crystal's structure and ground state.", "At its size, the gap in r²SCAN is typically 20 to 40% too narrow, by our tests, and can be under half the real one."]}, "run_times": {"this_property": ["r²SCAN+SOC single point with band energies (12 atoms, 81 k-points, with a search for the band edges over many further k-points): 14 s on 16 vCPUs (AMD EPYC)."]}}